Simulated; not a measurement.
{"formula": "Am4OBr6", "space_group": "P6_3mc", "property": "band gap", "method": {"name": "HSE06, without phonons or spin–orbit coupling", "program": "our DFT code", "known_error": "We have no test on such magnets, and in our tests on four magnetic dioxides of actinides HSE06 missed the measured gap by 0.3 eV on average."}, "notes": ["The least direct gap is taken within one spin.", "With americium this gap may depend on the code: in our one test, of its diiodide, VASP's was 0.4 eV narrower than our DFT code's.", "Spin–orbit coupling, which is left out, splits the 5f bands of americium, and may change this gap markedly.", "HSE06 with spin–orbit coupling isn't set up here for magnets.", "The remaining notes are on the crystal's structure and ground state.", "Nearly all the compounds of Am from which the hull is built are copies of like elements' compounds, so a missing competing phase is likelier than usual.", "A partly filled 5f shell has several states in r²SCAN, and a calculation can end in one that is up to 0.1 eV per atom above the lowest, with another gap and another ranking of the magnetic orders. In our tests against measurement, r²SCAN bound trivalent americium too weakly, by about 0.8 eV for each Am atom, and tetravalent by 0.4. So it can make americium divalent where it really isn't.", "The ground state's moments on americium are the spins alone, without the orbital moments that spin–orbit coupling brings. In trivalent americium, the usual kind, the orbital moment cancels the spin, so americium may really have no moment.", "r²SCAN puts the filled 5f levels of americium too high and the empty ones too low, so the real gap may be much wider than r²SCAN's, as it was by 1.5 to 2 eV in our tests of three dioxides.", "The ground state's two gaps alone don't show whether spin–orbit coupling has inverted the bands.", "r²SCAN+rVV10 can choose the wrong magnetic order, or give one to a crystal that really has none."], "caution": "The crystal's structure or ground state is in some doubt; see the notes after the results.", "values": {"band_gap_eV": 1.77, "gap_type": "indirect", "valence_top_at": "K", "conduction_bottom_at": "Γ", "least_direct_gap_eV": 1.84, "least_direct_gap_at": "Γ", "band_gap_with_spin_orbit_eV": null}, "structure": {"cell": {"a": 9.743, "c": 7.381}, "sites": [["Am", "2b", "1/3", "2/3", 0], ["Am", "6c", 0.2001, 0.7999, 0.4177], ["O", "2b", "1/3", "2/3", 0.3169], ["Br", "6c", 0.1387, 0.8613, 0.028], ["Br", "6c", 0.4676, 0.5324, 0.7114]], "relaxed_in": "r²SCAN+rVV10", "starting_structure": "a guess, made by putting other elements into another crystal's structure, with its cell estimated from like compounds, by learned potentials and a fit to DFT's volumes"}, "ground_state": {"method": "r²SCAN+rVV10", "program": "our DFT code", "energy_above_hull_meV_per_atom": 0, "band_gap_eV": 0.69, "band_gap_with_spin_orbit_eV": 0.24, "magnetic_order": "ferromagnetic"}, "notes_on_the_results": {"notes": ["Both edges belong to the majority spin.", "The remaining notes are on the crystal's structure and ground state.", "The gap depends on the magnetic order: on the k-points of the final runs in r²SCAN+rVV10, an order with opposed spins at +5.4 meV per Am has a gap about 0.3 eV wider than the given order's."]}, "run_times": {"this_property": ["Our DFT code, HSE06 single point with band energies (22 atoms, 3×3×3 k-mesh, bands at 5 k-points, spin-polarised): 15 min on 32 vCPUs (Intel Xeon).", "Our DFT code, PBEsol+U single point (22 atoms, 2×2×2 k-mesh, spin-polarised): 51 s on 4 vCPUs (Intel Xeon).", "Our DFT code, HSE06 single point (22 atoms, 3×3×3 k-mesh, spin-polarised): 6.8 min on 16 vCPUs (AMD EPYC).", "Together these used 10 vCPU-hours."]}}